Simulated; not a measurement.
{"film": "amorphous In–Zn oxide (In:Zn = 5:1)", "defect": "one added H", "method": "Plane-wave PAW DFT in VASP 6.6.1, with the potentials In_d, Ga_d_GW, Zn, O and H, at 450 eV, in a periodic amorphous cell of about 72 metal atoms, made self-consistent at the one k-point (¼, ¼, ¼). Each run begins with a rough one in PBEsol, which in a charged cell gives a BRMIX warning, as it starts from neutral atoms. Every run is a single point at a structure that r²SCAN relaxed in our DFT code, in a cell that a learned potential had quenched. A defect's structure is a minimum from a search about one site. It needn't be the lowest there, nor its charge the stable one. The cell has one defect for about 100 O, and a uniform background cancels any charge. Its O are matched to the perfect film's by the least movement, which also names any vacant site, and a distance from the defect is from the nearest of that site and its H. r²SCAN and LAK are meta-GGAs, and HSE06 is a screened hybrid. A shift is a core electron's binding energy, as XPS sees it, less its element's mean in the perfect cell. An initial-state shift has no hole, and is that of the depth of r²SCAN's 1s level, for the metals too. A shift with the hole comes from the cost in total energy of taking an electron from one atom's O 1s, In 3d, Ga 2p or Zn 2p shell and out of the cell, while the valence electrons relax, without spin, and the atoms and the other core electrons are held. That cost less the 1s level's depth is set against its mean over eight O, or two atoms of that metal, drawn at random from the perfect cell, and the difference is added to the initial-state shift. A defect's cell is aligned with the perfect one on the levels of the half of the atoms that lie furthest from the defect. The atoms described are any hydroxyl's O, the nearest metal to any H on metal and, where electrons are trapped, the nearby metal or pair of metals whose spheres gain most s electrons in r²SCAN. Beside an H, those must also match the metals that hold the electrons in our DFT code. If that leaves no O or no metal, the most changed one is added, which is that within 4 Å whose 1s level the defect moves most, up or down. In, Ga and Zn count as bonded to O within 2.65, 2.35 and 2.5 Å, and to H within 2.45, 2.2 and 2.25, and H to O within 1.3.", "film's_making": "The film is modelled by 7 cubic, periodic and stoichiometric cells of 174 atoms, with no surface and no hydrogen of their own. A learned potential cooled each from a melt, at 30 K/ps from 1,900 to 700 K, at no pressure. Most compositions were cooled more slowly, but those like this one then tend to crystallise. 1 more of this film's cells was dropped for beginning to crystallise. r²SCAN relaxed the cells to zero pressure, though a cube keeps a shear stress of about 1 GPa, and aged them: it put a vacancy (neutral, and +2) or a proton at each O, or a hydride beside each metal atom, relaxed, undid that and relaxed again, and kept any form that was over 0.04 eV lower with no O–O or metal–metal bond. A wider search can still find lower ones. A sputtered or ALD film isn't made so, and its structure may differ.", "known_errors": "An initial-state shift can have the wrong sign beside a defect: in our first 450 or so defects, r²SCAN's hole added 0.4 to 1.0 eV at a hydroxyl, and took 0.3 to 1.0 eV from a metal with trapped electrons, 0.2 ± 0.1 from a hydride's metal and 0.1 ± 0.2 from an O beside a vacancy. Beside a charged defect that was alone, with no free carriers, the shifts would be roughly 0.2 eV higher for each positive charge and lower for each negative one, which can be 100% of them, and that isn't added. The few drawn atoms leave the zero of the shifts with a hole unsure by about 0.04 eV, or 8% of a shift of 0.5 eV. In five defects' cells, a cutoff of 600 eV or four k-points moved r²SCAN's shifts by at most 0.01 eV, or 2% of their mean size. Between gases, such shifts were within about 5% of those of PySCF with all electrons, though each metal had only two or three gases. No larger cell was tried, and no second code has repeated a film.", "lab_check": "Against hydroxyls' measured O 1s shifts in eight crystalline hydroxides and oxyhydroxides, r²SCAN's were 14% (0.16 eV) off on average, mostly too small, which passes our bar of 25%. LAK's and HSE06's were 12% off. In amorphous InGaZnO₄, ZnGa₂O₄ and ZnAl₂O₄, seven separations of O 1s from a metal's line, less the same in that metal's own oxide, were 92% (0.23 eV) off in r²SCAN, which misses that bar, though the sources themselves scatter by 0.1 to 0.3 eV. The shifts of metal–metal bonds in GaSe and InSe had the right sign and were 33% too small, but are too few for a test. No shift at a vacancy or a hydride was checked.", "series": "XPS shifts: added H atoms in amorphous In–Zn oxide (In:Zn = 5:1)", "cell": {"name": "cell 6, site 158", "atoms_with_no_defect": "In60 Zn12 O102", "side_Å": 13.24, "film's_density_g/cm³": 6.63}, "charge": "−1", "hydrogen_is": "H on metal", "atoms_within_4_Å_of_the_defect_or_described_below,_by_their_numbers_in_this_cell,_xyz_in_Å": "H 174: 0.00 0.00 0.00; Zn 62: -1.22 -0.17 1.17; In 54: 1.72 -0.26 0.75; In 22: 0.46 0.28 -2.19; O 126: 0.61 -1.75 -1.45; O 156: -1.58 0.25 -1.77; O 131: 1.21 1.90 0.97; O 158: 0.04 -0.21 2.64; O 150: 2.44 0.49 -1.19; O 148: -2.10 -1.79 0.64; O 83: -2.17 1.49 1.11; O 130: 1.70 -2.20 1.44; In 57: -1.26 -2.65 -1.14; In 25: -0.61 3.14 1.13; In 33: -2.75 1.80 -0.95; O 161: 0.63 2.42 -2.48; In 55: 2.29 2.63 -0.78; Zn 61: 0.77 -1.89 3.23; O 149: 3.17 0.39 2.19; O 142: -1.73 3.55 -0.58", "about_this_form": ["This form came from a search for H on metal, which usually isn't the lowest at this charge: in r²SCAN a hydroxyl beside a metal–metal bond is often lower."], "atoms": [{"line": "O 1s of atom 126", "is": "the most changed O within 4 Å", "neighbours_(and_how_many_O_each_metal_has)": "In at 2.08 Å (6 O), In at 2.09 Å (5 O), In at 2.17 Å (5 O)", "from_the_defect_Å": 2.35, "in_the_perfect_film": "In at 2.14 Å (5 O), In at 2.20 Å (5 O), In at 2.23 Å (6 O), In at 2.39 Å (6 O)", "moved_from_there_Å": 0.34, "initial-state_shift_in_r²SCAN_eV": -0.42, "of_which_the_change_from_the_perfect_film_eV": -0.51, "shift_with_the_hole_eV": {"r²SCAN": -0.45, "LAK": -0.48, "HSE06": -0.45}}, {"line": "Zn 2p of atom 62", "is": "the nearest metal to an H on metal", "neighbours": "O at 1.92, 1.92 and 1.93 Å; H at 1.70 Å; nearest metal In at 2.97 Å", "from_the_defect_Å": 1.7, "in_the_perfect_film": "O at 1.87, 1.90, 1.91 and 2.20 Å; nearest metal In at 3.08 Å", "moved_from_there_Å": 0.68, "initial-state_shift_in_r²SCAN_eV": 0.08, "of_which_the_change_from_the_perfect_film_eV": 0.04, "shift_with_the_hole_eV": {"r²SCAN": -0.25, "LAK": -0.32, "HSE06": -0.28}}], "other_atoms_within_4_Å": {"columns": "the atom (and its neighbours), its distance from the defect in Å, its initial-state shift in r²SCAN, and the change in that from the perfect film, in eV", "rows": ["In 54 (5 O and 1 H, was 6 O) 1.90 -0.01 -0.19", "In 22 (5 O and 1 H, was 5 O) 2.26 0.09 -0.21", "O 156 (In3) 2.39 -0.01 -0.22", "O 131 (In4) 2.45 -0.33 -0.15", "O 158 (In2Zn2, was InZn2) 2.65 -0.30 0.00", "O 150 (In4) 2.76 0.27 0.03", "O 148 (In3Zn) 2.83 0.24 -0.06", "O 83 (In3Zn) 2.86 0.04 -0.08", "O 130 (In2Zn2) 3.13 -0.31 -0.04", "In 57 (5 O) 3.15 0.20 -0.13", "In 25 (6 O) 3.39 -0.20 0.00", "In 33 (5 O) 3.42 -0.06 -0.01", "O 161 (In3Zn) 3.52 0.08 -0.08", "In 55 (6 O) 3.57 -0.29 0.07", "Zn 61 (4 O) 3.82 -0.35 0.09", "O 149 (In4) 3.87 0.01 0.04", "O 142 (In3) 3.99 -0.38 0.05"]}, "initial-state_shifts_in_r²SCAN_of_the_cell's_102_O": {"mean_change_from_the_perfect_film_of_the_11_within_4_Å_eV": -0.09, "greatest_eV": {"here": 0.64, "at_the_same_sites_in_the_perfect_film": 0.65}, "number_over_+0.8_eV": {"here": 0, "at_the_same_sites_in_the_perfect_film": 0}}, "rough_addition_to_the_shifts_beside_the_defect_if_it_were_alone,_with_no_background_or_free_carriers,_as_a_point_charge_in_the_film's_calculated_static_permittivity_eV": -0.17, "mean_seconds_for_one_hole_on_16_vCPUs,_with_the_last_two_starting_from_r²SCAN's_orbitals": {"the start in PBEsol": 232, "r²SCAN": 367, "LAK": 571, "HSE06": 2493}, "run_times": ["r²SCAN ground state, with core levels and field gradients, in VASP, 2 runs (174 to 175 atoms): 404 to 717 s each on 16 vCPUs (AMD EPYC, Intel Xeon).", "single points with a core hole in r²SCAN, then LAK, then HSE06, in VASP, 2 runs (175 atoms): 3,591 to 3,740 s each on 16 vCPUs (AMD EPYC).", "LAK ground state, with core levels and field gradients, in VASP (175 atoms): 729 s on 16 vCPUs (Intel Xeon).", "HSE06 ground state, with core levels and field gradients, in VASP (175 atoms): 3,335 s on 16 vCPUs (AMD EPYC)."]}